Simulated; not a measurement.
{"formula": "CsCl", "space_group": "Pm-3m", "property": "relaxed structure and ground state", "method": {"name": "PBE", "program": "VASP 6.6.1", "in_general": "The crystal is relaxed with density functional theory in VASP, a plane-wave PAW code, using PBE, a GGA functional, with spin. DFT starts from a learned potential's guess (PET-MAD or PET-OMat) where that lies near the starting structure, and from the starting structure too where the guess goes far. A few collinear magnetic orders are tried wherever a moment survives, and the relaxation keeps the starting symmetry unless such an order lowers it. All this is at 0 K, for perfectly ordered crystals, without zero-point energy, spin–orbit coupling, a Hubbard U or long-range dispersion forces. VASP gives the energies, forces and stresses, and our own optimiser moves the atoms and the cell, with the stress corrected for the finite cutoff."}, "structure": {"cell": {"a": 4.206}, "sites": [["Cs", "1a", 0, 0, 0], ["Cl", "1b", 0.5, 0.5, 0.5]], "relaxed_in": "PBE", "starting_structure": "a measured one from the Crystallography Open Database", "before_relaxation": {"space_group": "Pm-3m", "cell": {"a": 4.115}, "sites": [["Cs", "1a", 0, 0, 0], ["Cl", "1b", 0.5, 0.5, 0.5]]}}, "values": {"volume_Å3_per_atom": 37.2, "density_g_per_cm3": 3.76, "formation_energy_eV_per_atom": -1.957, "band_gap_eV": 5.01, "least_direct_gap_eV": 5.01, "magnetic_order": "none"}, "measured": ["Measured at an unlisted temperature: a = 4.123 Å (Wyckoff, Crystal Structures, volume 1, 1963; COD 9008789). The relaxed volume is 6.2% larger.", "The calculation began from the structure of COD 9009743 (the Crystallography Open Database).", "That cell is probably in kX units, and so 0.2% too short, which makes its volume 0.6% too small."], "notes_on_the_results": {"notes": ["Relaxed CsCl: space group Pm-3m, 2 atoms in the primitive cell, 37.20 Å³ per atom, 3.76 g/cm³", "Neighbours: Cs has 8 Cl at 3.64 Å [CsCl₈ cube]. Cl has 8 Cs at 3.64 Å.", "Formation energy: −1.957 eV per atom, from bcc Cs (space group Im-3m) and Cl₂ molecules.", "Magnetism: no moments survive from a start with parallel spins.", "Band gap (PBE): 5.01 eV, direct, at Γ."]}, "run_times": {"this_calculation": ["VASP, PBE single point (2 atoms, 5×5×5 k-mesh, spin-polarised, light settings): 9 s on 16 vCPUs (AMD EPYC).", "The learned potential PET-OMat, finite-difference Hessian to precondition DFT's relaxation, 2 runs (2 atoms): 8 to 16 s each on 4 vCPUs (AMD EPYC).", "VASP, PBE relaxation, 2 runs (2 atoms): 25 s (256 k-points, 3 steps) and 33 s (5×5×5 k-mesh, 4 steps) on 16 vCPUs (AMD EPYC).", "VASP, PBE single point with band energies (2 atoms, 128 k-points, bands at 50 k-points): 13 s on 16 vCPUs (AMD EPYC).", "Together these used 23 vCPU-minutes."]}}